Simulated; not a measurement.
{"formula": "ZnGa2Te2S2", "space_group": "C2", "property": "electric field gradients and quadrupole couplings", "method": {"name": "r²SCAN+rVV10", "program": "dft", "known_error": "In our tests on 74 crystals, 83 quadrupole couplings of various elements lay typically 10% from the measured ones, and within 25% four times in five, though small ones can be far off."}, "notes": ["The gradients are for atoms at rest. Vzz is the tensor's principal value of largest size. A coupling is the size of eQVzz/h, for the isotope's tabulated quadrupole moment Q (Stone, IAEA, INDC(NDS)-0833, 2021). A site's number counts its element's sites in the structure's order.", "Spin–orbit coupling is left out, which can move the gradients at and beside Te. In our tests it moved some heavy elements' by next to nothing, and Bi's in Bi₂Se₃ by over half.", "The remaining notes are on the crystal's structure and ground state.", "The gap in r²SCAN+rVV10 is typically 20 to 30% too narrow, by our tests."], "structure": {"cell": {"a": 7.888, "b": 10.886, "c": 5.679, "beta": 133.11}, "sites": [["Zn", "2a", 0, 0, 0], ["Ga", "2a", 0, 0.4956, 0], ["Ga", "2b", 0, 0.723, 0.5], ["Te", "4c", 0.2265, 0.3522, 0.5007], ["S", "4c", 0.2343, 0.6162, 0.9812]], "relaxed_in": "r²SCAN+rVV10", "starting_structure": "a calculated one from the Open Quantum Materials Database"}, "values": {"sites": {"Zn": {"Vzz_1e21_V_per_m2": -1.59, "asymmetry": 0.49, "isotope": "67Zn", "quadrupole_coupling_size_MHz": 4.7, "highest_NQR_line_MHz": 1.35}, "Ga1": {"Vzz_1e21_V_per_m2": -1.41, "asymmetry": 0.05, "Vzz_axis": "at 64° to its shortest bond (to S)", "isotope": "69Ga", "quadrupole_coupling_size_MHz": 5.85, "highest_NQR_line_MHz": 2.93}, "Ga2": {"Vzz_1e21_V_per_m2": -0.71, "asymmetry": 0.46, "Vzz_axis": "at 85° to its shortest bond (to S)", "isotope": "69Ga", "quadrupole_coupling_size_MHz": 2.96, "highest_NQR_line_MHz": 1.53}, "Te": {"Vzz_1e21_V_per_m2": -29.0, "asymmetry": 0.6}, "S": {"Vzz_1e21_V_per_m2": -10.7, "asymmetry": 0.39, "isotope": "33S", "quadrupole_coupling_size_MHz": 17.9, "highest_NQR_line_MHz": 9.2}}}, "ground_state": {"method": "r²SCAN+rVV10", "program": "dft", "energy_above_hull_meV_per_atom": 50, "magnetic_order": "none"}, "notes_on_the_results": {"notes": ["By Löwdin's projections, Ga1's p orbital along the axis of Vzz holds 0.63 electrons, and the two across it 0.58 each on average; Ga2's p orbital along the axis of Vzz holds 0.65 electrons, and the two across it 0.59 each on average. These counts move charge from anions to cations, so they compare only between sites with like neighbours, and to about 0.03 electron. In our tests an imbalance of under 0.2 electron followed the gradient poorly."]}, "run_times": {"this_property": ["r²SCAN+rVV10 single point with electric field gradients (7 atoms, 224 k-points): 32 s on 4 vCPUs (AMD EPYC).", "r²SCAN+rVV10 single point (7 atoms, 224 k-points): 37 s on 4 vCPUs (AMD EPYC).", "Together these used 4.6 vCPU-minutes."]}}